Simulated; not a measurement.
{"formula": "CaMg2N2", "space_group": "P-3m1", "property": "pair of antisites", "of": {"defect": "Ca and Mg on each other's sites", "charge": 0}, "method": {"name": "r²SCAN supercell, relaxed in a fixed cell", "program": "dft", "known_error": "It wasn't checked against measurement; in our tests larger cells changed it by up to 0.52 eV, and may change it by more where the two atoms aren't neighbours or leave their sites."}, "notes": ["Two nearby atoms of unlike elements, from among Ca and Mg, were exchanged in a supercell of 90 atoms that repeats every 10.6 Å, and all atoms were relaxed in the fixed cell.", "Only the neutral defect was calculated, though in a crystal with a gap a charged one may cost less.", "The remaining notes are on the crystal's structure and ground state.", "The gap in r²SCAN is typically 20 to 30% too narrow, by our tests."], "values": {"energy_to_exchange_two_nearby_atoms_eV": 2.06}, "structure": {"cell": {"a": 3.53, "c": 6.056}, "sites": [["Ca", "1a", 0, 0, 0], ["Mg", "2d", "1/3", "2/3", 0.3598], ["N", "2d", "1/3", "2/3", 0.7331]], "relaxed_in": "r²SCAN", "starting_structure": "a calculated one from the Materials Project"}, "ground_state": {"method": "r²SCAN", "program": "dft", "energy_above_hull_meV_per_atom": 0, "magnetic_order": "none"}, "notes_on_the_results": {"notes": ["The pair is Ca–Mg (2.98 Å), whose exchange takes 2.06 eV.", "The mean distance to the atoms that were nearest to each site goes from 2.60 to 2.59 Å with Mg on Ca's site (6 N, which end at 2.32 to 2.90 Å) and from 2.15 to 2.30 Å with Ca on Mg's site (4 N, which end at 2.24 to 2.44 Å). Those atoms are each site's nearest before the swap, and needn't be so afterwards.", "The crystal's gap in r²SCAN is 2.77 eV, and the swap leaves no level deep in it, and no free electrons or holes.", "A learned potential (PET-OMat) gave DFT its first guess, and found no other low minimum by pushing the atoms around this pair, leaving aside any in which it goes back."]}, "run_times": {"this_property": ["The learned potential PET-OMat, relaxations of a supercell with an antisite pair (90 atoms, 1 defect position): 34 s on 16 vCPUs (AMD EPYC).", "r²SCAN relaxation in a fixed cell (90 atoms, 9 k-points, 5 steps): 93 s on 4 vCPUs (Intel Xeon 6975P-C).", "r²SCAN relaxation in a fixed cell (90 atoms, 9 k-points, 4 steps): 47 s on 16 vCPUs (AMD EPYC).", "r²SCAN single point, 4 runs: from 5 s (5 atoms, 162 k-points) to 4.7 min (90 atoms, 9 k-points, spin-polarised) on 4 vCPUs, summing to 7.5 min.", "r²SCAN single point (90 atoms, 18 k-points): 39 s on 16 vCPUs (AMD EPYC).", "Together these used 68 vCPU-minutes.", "Its runs, timed or not, include those on the perfect crystal."]}}